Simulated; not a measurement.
{"formula": "Ba3Br2F4", "space_group": "I4/mmm", "property": "orbital make-up of the electronic states", "method": {"name": "r²SCAN, with Löwdin's projections of the states", "program": "our DFT code", "known_error": "In our tests on 61 crystals, our DFT code and VASP agreed within 0.05 eV on a centre and 1 point on a share nine times in ten, but another choice of orbitals often changes a share by 10 to 60% of itself, and typically moves a centre by 0.1 eV, or by 0.3 for an early metal's d and 0.7 for a metal's p."}, "notes": ["Our DFT code projects the states on free atoms' orbitals, made orthogonal by Löwdin's method, and our own script averages over energy, so counts and shares are approximate.", "A shell's centre is the mean energy of the middle 80% of its filled states, over all its element's atoms, and its marks are the means around their 10% and 90% points. Its count includes its share of the bonds, so a formally empty shell has one too.", "What a shell has below the lowest energy that is counted, as in the 2s bands of N, O and F, is left out, so its count can be short.", "Energies are from the valence-band top, and states are counted down to −12 eV, or −17 for Ba 5p. A shell may have gaps between its marks, so its centre is a mean and needn't be a level. Weight in a distant band can pull a mark far out, and the centre too.", "The shares of the highest filled and the lowest empty state are means over any states that are degenerate with them. Those within 0.3 eV can differ, since a flatter band nearby can outweigh that state.", "The rest of the states lies in shells that aren't named, such as most elements' outer s, or in no orbital, as between the atoms. Most metals' empty p shells aren't projected on, so their neighbours' counts and shares take in part of that weight.", "The empty d shell of Ba is projected on for the shares, and not for the counts.", "The d shell of Ba is wide enough to take in part of the neighbours' states, so its weight in the filled states can be too high.", "These states are calculated without spin–orbit coupling, which would split Ba 5p and Br 4p.", "The remaining notes are on the crystal's structure and ground state.", "The gap of a halide in r²SCAN is typically 25 to 35% too narrow, by our tests."], "values": {"filled_shells": {"Ba 5p": {"electrons_per_atom": 6.0, "centre_eV": -10.22, "lower_mark_eV": -10.5, "upper_mark_eV": -9.3}, "Br 4p": {"electrons_per_atom": 5.8, "centre_eV": -0.69, "lower_mark_eV": -1.6, "upper_mark_eV": -0.2}, "F 2p": {"electrons_per_atom": 5.8, "centre_eV": -2.56, "lower_mark_eV": -3.0, "upper_mark_eV": -2.1}}, "shares_within_0.3_eV_of_the_valence_band_top_percent": {"Br 4p": 91, "Ba 5d": 4, "F 2p": 3, "the rest": 2}, "shares_within_0.3_eV_of_the_conduction_band_bottom_percent": {"Ba 5d": 73, "F 2p": 3, "Br 4p": 1, "the rest": 23}, "shares_of_the_highest_filled_state_percent": {"Br 4p": 96, "F 2p": 2, "Ba 5d": 1, "the rest": 2}, "shares_of_the_lowest_empty_state_percent": {"Ba 5d": 80, "F 2p": 2, "the rest": 18}}, "structure": {"cell": {"a": 4.458, "c": 21.348}, "sites": [["Ba", "2a", 0, 0, 0], ["Ba", "4e", 0, 0, 0.3599], ["Br", "4e", 0, 0, 0.1973], ["F", "8g", 0, 0.5, 0.0705]], "relaxed_in": "r²SCAN", "starting_structure": "a calculated one, made by putting other elements into a structure from the Materials Project or the Crystallography Open Database and relaxing it with the learned potential PET-OMat"}, "ground_state": {"method": "r²SCAN", "program": "our DFT code", "energy_above_hull_meV_per_atom": 5, "magnetic_order": "none"}, "notes_on_the_results": {"notes": ["The highest energy at which Ba 5p holds most of the states is −9.70 eV, and the next band begins 6.40 eV above that."]}, "run_times": {"this_property": ["Our DFT code, r²SCAN single point with density of states, 2 runs (9 atoms, 6×6×6 k-mesh, 13×13×13 k-mesh for the density of states): 20 to 26 s each on 16 vCPUs (Intel Xeon).", "Of these, the runs added for the analysis of the shells (methods run: r²SCAN) used 5.3 vCPU-minutes.", "Of these, the runs added for the analysis of the band edges (methods run: r²SCAN) used 6.9 vCPU-minutes.", "A calculation may also rest on runs that weren't added for it."]}}